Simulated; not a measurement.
{"formula": "Zr2CuGa3", "space_group": "Cm", "property": "electric field gradients and quadrupole couplings", "method": {"name": "r²SCAN", "program": "dft", "known_error": "In our tests on 74 crystals, 83 quadrupole couplings of various elements lay typically 10% from the measured ones, and within 25% four times in five, though small ones can be far off."}, "notes": ["The gradients are for atoms at rest. Vzz is the tensor's principal value of largest size. A coupling is the size of eQVzz/h, for the isotope's tabulated quadrupole moment Q (Stone, IAEA, INDC(NDS)-0833, 2021). A site's number counts its element's sites in the structure's order."], "caution": "Some of these results are doubtful; see the notes after them.", "structure": {"cell": {"a": 9.916, "b": 4.118, "c": 6.592, "beta": 131.47}, "sites": [["Zr", "2a", 0, 0, 0], ["Zr", "2a", 0.0876, 0, 0.5922], ["Cu", "2a", 0.3758, 0, 0.1896], ["Ga", "2a", 0.3819, 0, 0.5937], ["Ga", "2a", 0.6913, 0, 0.4129], ["Ga", "2a", 0.7156, 0, 0.0073]], "relaxed_in": "r²SCAN", "starting_structure": "a calculated one from the Materials Project"}, "values": {"sites": {"Zr1": {"Vzz_1e21_V_per_m2": -6.31, "asymmetry": 0.3, "isotope": "91Zr", "quadrupole_coupling_size_MHz": 26.9, "highest_NQR_line_MHz": 7.92}, "Zr2": {"Vzz_1e21_V_per_m2": -6.26, "asymmetry": 0.12, "isotope": "91Zr", "quadrupole_coupling_size_MHz": 26.7, "highest_NQR_line_MHz": 7.98}, "Cu": {"Vzz_1e21_V_per_m2": 1.66, "asymmetry": 0.27, "Vzz_axis": "along a", "isotope": "63Cu", "quadrupole_coupling_size_MHz": 8.82, "highest_NQR_line_MHz": 4.46}, "Ga1": {"Vzz_1e21_V_per_m2": 3.72, "asymmetry": 0.97, "isotope": "69Ga", "quadrupole_coupling_size_MHz": 15.4, "highest_NQR_line_MHz": 8.81}, "Ga2": {"Vzz_1e21_V_per_m2": 3.66, "asymmetry": 0.71, "isotope": "69Ga", "quadrupole_coupling_size_MHz": 15.1, "highest_NQR_line_MHz": 8.18}, "Ga3": {"Vzz_1e21_V_per_m2": 7.35, "asymmetry": 0.76, "isotope": "69Ga", "quadrupole_coupling_size_MHz": 30.4, "highest_NQR_line_MHz": 16.6}}}, "ground_state": {"method": "r²SCAN", "program": "dft", "energy_above_hull_meV_per_atom": 0, "magnetic_order": "none"}, "notes_on_the_results": {"notes": ["By Löwdin's projections, Cu's d orbitals hold 9.66 electrons, and dxy + dx²−y² − (dxz + dyz)/2 − dz² is −0.02, with z along the axis of Vzz. These counts move charge from anions to cations, so they compare only between sites with like neighbours, and to about 0.03 electron. A positive imbalance makes Vzz more positive, but uneven p orbitals, which aren't counted, often outweigh it.", "At Zr1, Zr2, Ga1, Ga2 and Ga3, a coarser mesh of k-points may change the gradient by up to a quarter, or by 0.04 × 10²¹ V/m² where it is small.", "Where the asymmetry is near 1, Vzz's sign and axis say little."]}, "run_times": {"this_property": ["r²SCAN single point with electric field gradients, 2 runs (6 atoms): 45 s (2,048 k-points) and 56 s (4,400 k-points) on 16 vCPUs (AMD EPYC).", "r²SCAN single point (6 atoms, 1,008 k-points): 62 s on 4 vCPUs (AMD EPYC).", "Together these used 31 vCPU-minutes."]}}